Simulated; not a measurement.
{"title": "Te in place of Sb, by its depth in InSb(110)", "sort": "surface segregation", "process": "epitaxy on InSb from the vapour, or its doping, pretreatment or contamination", "equation": "Te (deep) + Sb (shallow) → Te (shallow) + Sb (deep)", "surface": "InSb(110): unreconstructed, and the face of cleavage rather than the usual one of growth. It is clean.", "series": [{"series": "surface segregation, as the crystal changes (dopant: Te; its sublattice: anion sites; face: (110); cover: none)", "what_changes": "the crystal", "here": "InSb"}, {"series": "surface segregation, as the dopant changes (its sublattice: anion sites; crystal: InSb; face: (110); cover: none)", "what_changes": "the dopant", "here": "Te"}], "method": {"slab": "The slab has 9 atomic layers, and was built at the bulk's r²SCAN+rVV10 lattice constants. Its lowest layer is held, as is the underside's ending of H. The top's reconstruction and cover were chosen, and weren't tested against others. The dopant was relaxed from the lattice's sites, and from those with four neighbours in the lattice also with one bond stretched. No other form, such as an interstitial, was searched for. For this record DFT relaxed all but the 24 held atoms of the slab's 120 (In₅₄Sb₅₃H₁₂Te), in a periodic cell of 13.83 by 13.04 Å at 90° (1.80 nm²) that is 32.5 Å high.", "dft": "Plane-wave PAW DFT in our DFT code, with a cutoff of 510 eV (around which the plane waves fade out), a 2×2 mesh of k-points shifted from Γ by 0.5 and 0.5 of a step, Gaussian smearing of 0.02 eV and a dipole correction. Structures were converged on r²SCAN+rVV10's own forces, to 0.03 eV/Å unless a doubt says otherwise, by our optimiser, in which a learned potential only chooses the next point. Each energy is then a single point with a search for lower electronic states, magnetic ones included. The values in HSE06-D3(BJ), rev-vdW-DF2 and RPBE are such single points on r²SCAN+rVV10's structures, and not those methods' own minima or saddles. RPBE has no dispersion term, so can put a state that dispersion binds, as it does a large adsorbed molecule, far too high. The values on a finer k-mesh are single points on the same structures.", "search": "Each slab was relaxed by DFT from the built lattice, with no search for rebuilt forms, so a lower form may exist.", "warnings": "The optimiser's points go through the program's interface for dynamics, which can warn of a trajectory's energy whenever the search jumps to an unrelated structure. A real change of electronic state at a given structure shows against its single point, and is then listed as a doubt."}, "known_errors": ["This sort of step missed our check against measurements. Against 6 measured segregation enthalpies on Si(001) and Ge(001), r²SCAN+rVV10 was off by 0.29 eV on average (53% of their mean size), and too low in 4. On the same structures the error was 0.30 eV (53%) in HSE06-D3(BJ), 0.26 eV (47%) in rev-vdW-DF2, 0.28 eV (51%) in RPBE. Of 9 differences over 0.3 eV between those cases, r²SCAN+rVV10 had the right sign in 8, and was off by 0.39 eV (72%) on average. The references are all one laboratory's, from growth that may not have reached equilibrium, and no compound was checked.", "On our structures, mostly of non-metals, VASP's single points repeated 133 of r²SCAN+rVV10's barriers to 0.008 eV on average (1% of their mean size), and 159 reaction energies to 0.012 eV (1%). A finer k-mesh moved such values by under 0.01 eV on average (under 1%), and by 0.17 eV at most.", "Segregation energies can depend more on the k-mesh than that average, where the dopant gives a carrier. A dopant can also give its carrier to the surface's own states, and its energy then needn't have levelled off by the deep reference's layer.", "Energies are electronic ones, extrapolated to no smearing, with no zero-point, thermal or entropy terms and no spin–orbit coupling. They hold for this slab and coverage, and the slab's size wasn't varied for this case."], "doubts": ["Some of these results are doubtful; see the notes after them."], "values": [{"quantity": "segregation energy to the top atomic layer", "definition": "The neutral slab's energy with the Te atom there, less that with it in the sixth atomic layer, so it's negative where the shallower site is favoured. There is one Te atom to 180 Å² of the face, so neither state is the dilute bulk's. A state whose carrier was spread out was also relaxed from the structure and moments of one in which it's trapped.", "eV": {"r²SCAN+rVV10": -0.68, "HSE06-D3(BJ)": -0.85, "rev-vdW-DF2": -0.38, "RPBE": -0.33, "r²SCAN+rVV10 on a finer k-mesh": -0.53}, "agreement": "The slab's 3 methods with dispersion agree on the sign, and span 0.47 eV, or 69% of r²SCAN+rVV10's value. RPBE, without dispersion, has the same sign as r²SCAN+rVV10."}, {"quantity": "segregation energy to the second atomic layer", "definition": "As for the value before, at this site.", "eV": {"r²SCAN+rVV10": -0.28, "HSE06-D3(BJ)": -0.39, "rev-vdW-DF2": -0.07, "RPBE": -0.05, "r²SCAN+rVV10 on a finer k-mesh": -0.13}, "agreement": "The slab's 3 methods with dispersion agree on the sign, and span 0.32 eV, or 114% of r²SCAN+rVV10's value. RPBE, without dispersion, has the same sign as r²SCAN+rVV10."}, {"quantity": "segregation energy to the third atomic layer", "definition": "As for the value before, at this site.", "eV": {"r²SCAN+rVV10": -0.12, "HSE06-D3(BJ)": -0.18, "rev-vdW-DF2": 0.05, "RPBE": 0.05, "r²SCAN+rVV10 on a finer k-mesh": 0.02}, "agreement": "The slab's 3 methods with dispersion disagree on the sign, and span 0.23 eV, or 192% of r²SCAN+rVV10's value. RPBE, without dispersion, has the opposite sign to r²SCAN+rVV10."}, {"quantity": "segregation energy to the fourth atomic layer", "definition": "As for the value before, at this site.", "eV": {"r²SCAN+rVV10": -0.08, "HSE06-D3(BJ)": -0.12, "rev-vdW-DF2": 0.01, "RPBE": 0.03, "r²SCAN+rVV10 on a finer k-mesh": 0.01}, "agreement": "The slab's 3 methods with dispersion lie on both sides of zero, and span 0.13 eV."}], "notes": ["HSE06-D3(BJ)'s values are less sure, since the program warned of the state “Te in the sixth atomic layer” (gap may close).", "In HSE06-D3(BJ) the atoms' moments differ much from r²SCAN+rVV10's in the state “Te in the sixth atomic layer”."], "states": {"about": "All of these are r²SCAN+rVV10's, unless a key names another method. An atom's number is its place in the cell, and a bonded neighbour is any atom within about 1.3 times the sum of the covalent radii, which at a saddle can be a mere contact. Atoms' moments are Hirshfeld's. A slab's gap and edges are those of the whole thin slab at its k-points, surface states and underside included, so they aren't the material's own. Those points omit Γ, so they can overstate even the slab's gap, and serve only to compare states. The dipole is the whole cell's, and is positive where its positive end is on top.", "each": [{"state": "Te in the top atomic layer", "formula": "In₅₄Sb₅₃H₁₂Te", "forms_relaxed_by_dft": 1, "bonded_neighbours_Å": {"Te4": "In7 2.83, In16 2.84, In8 3.01"}, "bader_charges_e": {"Te4": -0.64}, "moments_muB": {"cell": 1.0, "In8": 0.44, "Sb5": 0.15}, "gap_eV": {"r²SCAN+rVV10": 0.67, "HSE06-D3(BJ)": 0.85}, "band_edges_from_the_vacuum_eV": {"r²SCAN+rVV10": {"highest_filled": -4.48, "lowest_empty": -3.81}, "HSE06-D3(BJ)": {"highest_filled": -4.5, "lowest_empty": -3.65}}, "dipole_e_Å": 0.22, "positions_Å": "Te4 2.28 4.66 25.91; In7 -0.14 5.96 25.23; In8 4.75 6.38 25.94; In16 2.31 3.12 23.52"}, {"state": "Te in the second atomic layer", "formula": "In₅₄Sb₅₃H₁₂Te", "forms_relaxed_by_dft": 2, "bonded_neighbours_Å": {"Te20": "In32 2.89, In23 2.91, In22 2.91, In8 3.02"}, "bader_charges_e": {"Te20": -0.66}, "moments_muB": {"cell": 1.0, "In8": 0.43, "Sb4": 0.13, "Sb5": 0.13}, "gap_eV": {"r²SCAN+rVV10": 0.63, "HSE06-D3(BJ)": 0.82}, "band_edges_from_the_vacuum_eV": {"r²SCAN+rVV10": {"highest_filled": -4.44, "lowest_empty": -3.81}, "HSE06-D3(BJ)": {"highest_filled": -4.46, "lowest_empty": -3.64}}, "dipole_e_Å": 0.13, "positions_Å": "In8 4.61 6.33 26.00; Te20 4.61 7.99 23.48; In22 2.27 9.72 23.61; In23 6.95 9.72 23.61; In32 4.61 6.34 21.11"}, {"state": "Te in the third atomic layer", "formula": "In₅₄Sb₅₃H₁₂Te", "forms_relaxed_by_dft": 3, "bonded_neighbours_Å": {"Te28": "In40 2.92, In31 2.94, In32 2.95, In16 3.01"}, "bader_charges_e": {"Te28": -0.67}, "moments_muB": {"cell": 1.0, "In8": 0.41}, "gap_eV": {"r²SCAN+rVV10": 0.42, "HSE06-D3(BJ)": 0.56}, "band_edges_from_the_vacuum_eV": {"r²SCAN+rVV10": {"highest_filled": -4.25, "lowest_empty": -3.83}, "HSE06-D3(BJ)": {"highest_filled": -4.22, "lowest_empty": -3.67}}, "dipole_e_Å": 0.02, "positions_Å": "In16 2.32 3.15 23.83; Te28 2.31 4.77 21.29; In31 -0.09 6.46 21.24; In32 4.71 6.49 21.25; In40 2.30 3.10 18.89"}, {"state": "Te in the fourth atomic layer", "formula": "In₅₄Sb₅₃H₁₂Te", "forms_relaxed_by_dft": 2, "bonded_neighbours_Å": {"Te44": "In56 2.91, In46 2.93, In47 2.93, In32 2.96"}, "bader_charges_e": {"Te44": -0.65}, "moments_muB": {"cell": 1.0, "In8": 0.25}, "gap_eV": {"r²SCAN+rVV10": 0.16, "HSE06-D3(BJ)": 0.23}, "band_edges_from_the_vacuum_eV": {"r²SCAN+rVV10": {"highest_filled": -3.97, "lowest_empty": -3.81}, "HSE06-D3(BJ)": {"highest_filled": -3.87, "lowest_empty": -3.64}}, "dipole_e_Å": 0.02, "positions_Å": "In32 4.61 6.37 21.34; Te44 4.61 8.05 18.91; In46 2.22 9.74 18.97; In47 7.01 9.74 18.97; In56 4.61 6.35 16.55"}, {"state": "Te in the sixth atomic layer", "formula": "In₅₄Sb₅₃H₁₂Te", "forms_relaxed_by_dft": 3, "bonded_neighbours_Å": {"Te68": "In80 2.91, In56 2.94, In71 2.94, In70 2.94"}, "bader_charges_e": {"Te68": -0.65}, "gap_eV": {"r²SCAN+rVV10": 0.0, "HSE06-D3(BJ)": 0.06}, "dipole_e_Å": 0.03, "positions_Å": "In56 4.61 6.33 16.76; Te68 4.61 8.03 14.35; In70 2.22 9.73 14.34; In71 7.01 9.73 14.34; In80 4.61 6.33 11.98"}]}, "notes_on_the_results": {"doubts": ["In the deep reference the dopant's carrier is spread out, while with the dopant in some shallower sites it's trapped on one other atom. Those values include that trapping, which a hybrid tends to favour.", "The repeat by r²SCAN+rVV10 on a finer k-mesh moves the segregation energy to the top atomic layer and segregation energy to the second atomic layer by over 0.15 eV."]}, "run_times": ["r²SCAN+rVV10 relaxation in our DFT code, with the learned potential PET-MAD choosing the steps, 11 runs (120 atoms): 304 to 629 s each on 32 vCPUs (AMD EPYC, Intel Xeon).", "r²SCAN+rVV10 single point in our DFT code, with a search for lower electronic states, 11 runs (120 atoms): 165 to 1,251 s each on 32 vCPUs (AMD EPYC, Intel Xeon).", "rev-vdW-DF2 single point in our DFT code, with a search for lower electronic states, 5 runs (120 atoms): 157 to 535 s each on 32 vCPUs (AMD EPYC, Intel Xeon).", "RPBE single point in our DFT code, with a search for lower electronic states, 5 runs (120 atoms): 172 to 292 s each on 32 vCPUs (AMD EPYC, Intel Xeon).", "HSE06-D3(BJ) single point in our DFT code, with a search for lower electronic states, 5 runs (120 atoms): 47 to 57 s each on one H100.", "r²SCAN+rVV10 single point in our DFT code, with a search for lower electronic states, 5 runs (120 atoms): 574 to 1,162 s each on 60 vCPUs (AMD EPYC)."]}